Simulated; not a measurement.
{"formula": "Ba2LuUO6", "space_group": "I4/m", "property": "magnetic ground state among collinear orders", "method": {"name": "r²SCAN+U (U = 1 eV on uranium)", "program": "dft", "known_error": "On oxides and halides of Ce and uranium we have tested it on only two measured magnets, which are too few to give its error."}, "notes": ["The moments are spins alone, and a site's is that within a sphere whose radius is about 0.4 of its atom's shortest bond.", "The values with spin–orbit coupling rest on a further run, with no atom moved and the spins started along c. All the others leave it out. A small change in an actinide's spin doesn't show that the coupling matters little.", "The moments on uranium are the spins alone, without the orbital moment, which opposes the spin and is usually as large or larger. The real moments on uranium, and their order, may be quite different, or they may vanish.", "In our tests on UO₂, CeO₂ and CeF₃, the gap in r²SCAN+U was about 1 to 3 eV too narrow (against the measured gaps in Chen and Kaltsoyannis, J. Phys. Chem. C 126, 11426, 2022; Lukens et al., Chemical Science, 2023; and Itoh et al., Journal of Luminescence, 2009).", "With spin–orbit coupling a gap in r²SCAN+U is usually too narrow, so it needn't be nearer the real one than the gap without."], "caution": "Some of these results are doubtful; see the notes after them.", "values": {"magnetic_order": "antiferromagnetic", "kind_of_order_is_decided_in_this_method": false, "net_moment_μB_per_formula_unit": 0.0, "site_moments_μB": {"U": [0.9, -0.9]}, "with_spin_orbit": {"sizes_of_spin_moments_μB": {"U": 0.84}}, "without_it_on_the_same_k_points": {"sizes_of_spin_moments_μB": {"U": 0.9}}, "list_of_orders": [{"order": "the ground state's order (spins opposed in half of the U–U pairs at 6.08 Å and half at 6.13 Å)", "energy_meV_per_magnetic_atom": -0.5}, {"order": "spins opposed in none of the U–U pairs at 6.08 Å and all at 6.13 Å", "energy_meV_per_magnetic_atom": -0.4}, {"order": "parallel spins", "energy_meV_per_magnetic_atom": 0}, {"order": "spins opposed in all of the U–U pairs at 6.08 Å and half at 6.13 Å", "energy_meV_per_magnetic_atom": 0.0}]}, "structure": {"cell": {"a": 6.078, "c": 8.73}, "sites": [["Ba", "4d", 0, 0.5, 0.25], ["Lu", "2a", 0, 0, 0], ["U", "2b", 0, 0, 0.5], ["O", "4e", 0, 0, 0.253], ["O", "8h", 0.2075, 0.2992, 0]], "relaxed_in": "r²SCAN+U (U = 1 eV on uranium)", "starting_structure": "a calculated one from the Alexandria database"}, "ground_state": {"method": "r²SCAN+U", "program": "dft", "energy_above_hull_meV_per_atom": 0}, "notes_on_the_results": {"notes": ["By their coarse meshes of k-points, the list's energies can be several meV off.", "The lowest orders that were compared lie within 1 meV per magnetic atom of each other, so in this method the crystal would order only below about 10 K, if at all, unless other pairs of spins couple more strongly.", "The magnetic order is undecided, since the lowest states are too close to rank with confidence. One of them has a net moment of 1.0 μB per formula unit, and the values are for another. Spins are opposed in half of the U–U pairs at 6.08 Å and in half at 6.13 Å. The spins form alternating (101) layers, 5.0 Å apart. With its spins parallel, the net moment is 1.00 μB per formula unit, which counts the spin outside the spheres too.", "This is the lowest state found from five collinear starts. The list's distances and energies, per U, are from rougher runs with fewer k-points, on the structure relaxed from parallel spins. With the full k-points, and relaxed only where that promised a gain, this state lies 0.5 meV per U below parallel spins. Relaxing this order promised next to no gain, so its structure is the one to which the parallel start relaxed. The gap depends on the order: in r²SCAN+U and on the same k-points, another state, with a net moment of 1.0 μB per formula unit, has a gap that is 0.07 eV narrower. The list leaves out the state without moments, which lies at +861.", "The electrons with a U may settle in several states, and this is the lowest that a search found in this cell."]}}